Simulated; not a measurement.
{"formula": "TlPtH2Cl8", "space_group": "C2/m", "property": "refractive index and optical absorption", "method": {"name": "r²SCAN+rVV10 by independent particles, moved to HSE06's gap, without excitons, local fields, phonons or spin–orbit coupling", "program": "dft", "known_error": "We have no test on magnets, and in our tests on 54 other crystals with direct gaps over 1.2 eV, it missed the refractive index measured below the gap by 3% on average."}, "notes": ["The onsets share the error of HSE06's gap. We have no test on such magnets, and in our tests on 44 magnetic insulators of 3d metals HSE06 missed the measured gap by 0.7 eV on average.", "The remaining notes are on the crystal's structure and ground state.", "r²SCAN+rVV10 can choose the wrong magnetic order, or give one to a crystal that really has none."], "caution": "Some of these results are doubtful; see the notes after them.", "values": {"refractive_index_at_long_wavelengths": 2.26, "electronic_permittivity": 5.13, "refractive_index_at_589_nm": 2.31, "refractive_index_at_589_nm_by_polarisation": {"at 15° from b": 2.12, "at 15° from a": 2.16, "nearly perpendicular to the ab plane": 2.62}, "birefringence_at_long_wavelengths": 0.235, "birefringence_at_589_nm": 0.491, "abbe_number": null, "onset_of_direct_absorption_at_1_per_μm_eV": 0.98, "onset_above_band_gap_eV": 0.16, "onset_of_direct_absorption_at_10_per_μm_eV": 0.99, "direct_absorption_at_589_nm_per_μm": 3.0, "efficiency_of_an_ideal_solar_cell_0.5_μm_thick_by_direct_absorption_percent": 14.2}, "structure": {"cell": {"a": 10.024, "b": 7.208, "c": 7.703, "beta": 95.47}, "sites": [["Tl", "2a", 0, 0, 0], ["Pt", "2c", 0, 0, 0.5], ["H", "4i", 0.2731, 0, 0.7846], ["Cl", "4i", 0.2336, 0, 0.5242], ["Cl", "4i", 0.2993, 0, 0.9592], ["Cl", "8j", 0.0039, 0.2334, 0.7085]], "relaxed_in": "r²SCAN+rVV10", "starting_structure": "a calculated one from the Alexandria database"}, "ground_state": {"method": "r²SCAN+rVV10", "program": "dft", "energy_above_hull_meV_per_atom": 51, "magnetic_order": "antiferromagnetic"}, "notes_on_the_results": {"notes": ["Every transition is moved up by 0.56 eV, which makes the least direct gap 0.98 eV, as in HSE06. The band gap in HSE06 is 0.82 eV, and without phonons nothing is absorbed between the two.", "The transition across r²SCAN+rVV10's least direct gap is weak: its Kane energy 2|p|²/m is 0.06 eV, as a mean over polarisations. The first transition at that point whose mean Kane energy is 1 eV or more lies 2.75 eV higher. But absorption is strong just above that gap, so the transition across the least direct gap doesn't describe the edge.", "Up to 8 eV, the mean ε₂, smoothed by 0.1 eV, has peaks of 3.6 at 2.8 eV, 4.5 at 3.8 eV, 4.8 at 6.0 eV and 3.2 at 7.8 eV.", "Light of 589 nm lies above the direct gap, so the index there is the real part of a complex one, which we haven't tested and which can change fast with the wavelength. The mean index rises by 0.2503 from 656 to 486 nm, for an Abbe number of 5.2, which doesn't count, since the crystal absorbs at or near those wavelengths.", "Sunlight (AM1.5G) offers 53.1 mA/cm² above the band gap of 0.82 eV, of which a film 500 nm thick on a mirror, with no reflection at its front, absorbs 29.5 by direct transitions. With only the radiative loss of a perfect absorber with that gap, a film's efficiency would be 14.2%. That is as uncertain as the absorption near the edge.", "The shift exceeds the gap that it corrects, so the strength of the absorption near the edge is uncertain. Where that absorption is strong, the index is uncertain too, even at long wavelengths. In a magnet one shift for all transitions is crude, and those within an ion's own shell, which colour many such crystals, are missing. Local fields would lower the index and the absorption most for light polarised perpendicular to its chains. If p, d or f levels of Tl and Pt form a band edge, spin–orbit coupling mixes them, which can brighten a weak or forbidden transition, though not one that parity forbids.", "The remaining notes are on the crystal's structure and ground state.", "The crystal's relaxation began in space group P-1 with 12 atoms in the primitive cell, and ended within 0.03 Å of the higher symmetry of space group C2/m.", "In r²SCAN+rVV10, a gap as narrow as this crystal's is often half the real one, or less."]}, "run_times": {"this_property": ["HSE06 single point with band energies (24 atoms, 18 k-points, bands at 8 k-points, spin-polarised): 64 s on 32 vCPUs (Intel Xeon).", "PBEsol+U single point (24 atoms, 4 k-points, spin-polarised): 9 s on 4 vCPUs (Intel Xeon).", "HSE06 single point (24 atoms, 18 k-points, spin-polarised): 32 s on 32 vCPUs (Intel Xeon).", "r²SCAN+rVV10 single point with independent-particle optics (24 atoms, 72 k-points, 202 bands, k·p interpolation between the k-points, spin-polarised): 2.6 min on 16 vCPUs (Intel Xeon).", "r²SCAN+rVV10 single point with independent-particle optics (24 atoms, 72 k-points, 1 k-point for the optics, 40 empty bands, spin-polarised): 66 s on 16 vCPUs (Intel Xeon).", "Together these used 1.9 vCPU-hours."]}}